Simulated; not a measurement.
{"formula": "Ca2Rh3PdSb4", "space_group": "P-4m2", "property": "relaxed structure and formation energy", "method": {"name": "r²SCAN", "program": "dft", "known_error": "On compounds other than oxides and halides in our tests, it missed measured formation enthalpies by 0.06 eV per atom and volumes by 1.6% on average. Its competing phases and elements may have used any of our builds. Put on one zero, their energies agreed within 0.13 meV per atom in nine of ten, but about one magnetic run in fifty ended in another state."}, "notes": ["A learned potential took the relaxation's first steps, and DFT finished it. No distortion of lower symmetry was looked for, except any that an order of spins or orbitals brings, so the crystal may be unstable against one.", "The values with spin–orbit coupling rest on a further run, with no atom moved. All the others leave it out.", "The hull is built from a list of measured and predicted phases of these elements, in the same method. Most of those were relaxed by a learned potential and then loosely by DFT, which in a few left the potential's cell as it was.", "In our tests the cohesive energies of 22 transition metals missed by 0.4 eV per atom on average, and a compound carries its elements' errors in proportion.", "The states at the Fermi level are averaged over about 0.1 eV.", "A label such as Rh1 counts that element's sites, in the structure's order.", "Our list of phases has no other structure of this formula, so none was compared."], "values": {"formation_energy_eV_per_atom": -0.737, "energy_above_hull_meV_per_atom": 62, "cohesive_energy_eV_per_atom": 4.21, "band_gap_eV": 0.0, "states_at_fermi_level_per_eV_per_atom": 0.51, "unenhanced_sommerfeld_coefficient_mJ_per_K2_per_mol_of_atoms": 1.2, "density_g_per_cm3": 7.54, "volume_Å3_per_atom": 21.62, "magnetic_order": "none", "formation_energy_with_spin_orbit_eV_per_atom": -0.731, "band_gap_with_spin_orbit_eV": 0.0, "states_at_fermi_level_with_spin_orbit_per_eV_per_atom": 0.51, "dimensions_of_bonding": 3, "is_polar": false, "nearest_neighbours_Å": {"Rh–Sb": 2.57, "Pd–Sb": 2.65, "Ca–Rh": 3.43}, "neighbours": {"Ca": "6 Rh (2 at 3.43 and 4 at 3.50 Å), 2 Pd at 3.43 Å and 8 Sb (4 at 3.44 and 4 at 3.49 Å) [1 more Sb at 3.92 Å]", "Rh1": "4 Sb at 2.65 Å, 4 Pd at 3.22 Å and 4 Ca at 3.43 Å", "Rh2": "5 Sb (1 at 2.57 and 4 at 2.61 Å) and 4 Ca at 3.50 Å", "Pd": "4 Sb at 2.65 Å, 4 Rh at 3.22 Å and 4 Ca at 3.43 Å", "Sb1 and Sb2": "4 Rh at 2.61 Å, 4 Sb at 3.22 Å and 4 Ca at 3.49 Å", "Sb3": "3 Rh (1 at 2.57 and 2 at 2.65 Å), 2 Pd at 2.65 Å and 4 Ca at 3.44 Å [1 more Ca at 3.92 Å]"}, "lowest_mixture_of_other_formulas": [{"formula": "Ca4Rh7Sb6", "space_group": "Im-3m", "share_of_atoms": 0.425, "formation_energy_eV_per_atom": -0.829, "structure_is_from": "Alexandria"}, {"formula": "CaPdSb", "space_group": "Pnma", "share_of_atoms": 0.3, "formation_energy_eV_per_atom": -1.014, "structure_is_from": "the Materials Project"}, {"formula": "RhSb", "space_group": "Pnma", "share_of_atoms": 0.2, "formation_energy_eV_per_atom": -0.524, "structure_is_from": "the Materials Project"}, {"formula": "RhSb2", "space_group": "P2_1/c", "share_of_atoms": 0.075, "formation_energy_eV_per_atom": -0.505, "structure_is_from": "the Materials Project"}], "energy_above_that_mixture_meV_per_atom": 62}, "structure": {"cell": {"a": 4.557, "c": 10.412}, "sites": [["Ca", "2g", 0, 0.5, 0.246], ["Rh", "1a", 0, 0, 0], ["Rh", "2g", 0, 0.5, 0.6224], ["Pd", "1b", 0.5, 0.5, 0], ["Sb", "1c", 0.5, 0.5, 0.5], ["Sb", "1d", 0, 0, 0.5], ["Sb", "2g", 0, 0.5, 0.8696]], "relaxed_in": "r²SCAN", "before_relaxation": {"source": "a calculated one from the Alexandria database", "space_group": "P-4m2", "cell": {"a": 4.561, "c": 10.608}, "sites": [["Ca", "2g", 0, 0.5, 0.2455], ["Rh", "1a", 0, 0, 0], ["Rh", "2g", 0, 0.5, 0.6258], ["Pd", "1b", 0.5, 0.5, 0], ["Sb", "1c", 0.5, 0.5, 0.5], ["Sb", "1d", 0, 0, 0.5], ["Sb", "2g", 0, 0.5, 0.8697]]}}, "notes_on_the_results": {"notes": ["The formation energy is relative to fcc Ca, fcc Rh, fcc Pd (ferromagnetic in r²SCAN, unlike the real metal; the moments lower that metal by about 10 meV per Pd atom) and rhombohedral Sb.", "No lower state came from starting with parallel or opposed spins."]}, "run_times": {"relaxation_and_ground_state": ["The learned potential PET-MAD, first guess at the structure, which DFT may not use (10 atoms): 16 s on 4 vCPUs (Intel Xeon).", "r²SCAN single point, 8 runs: from 10 s (10 atoms, 75 k-points, spin-polarised) to 36 s (20 atoms, 72 k-points, spin-polarised, light settings) on 4 vCPUs (AMD EPYC), summing to 2.6 min.", "r²SCAN single point (20 atoms, 72 k-points, spin-polarised, light settings): 31 s on 16 vCPUs (Intel Xeon).", "r²SCAN relaxation, 2 runs (10 atoms): 12 s (192 k-points, 6 steps) and 12 s (432 k-points, 5 steps) on 16 vCPUs.", "r²SCAN single point with band energies (10 atoms, 196 k-points, bands at 121 k-points): 19 s on 16 vCPUs (Intel Xeon).", "r²SCAN single point with density of states (10 atoms, 147 k-points, 1,176-point k-mesh for the density of states): 14 s on 16 vCPUs (Intel Xeon).", "r²SCAN+SOC single point with density of states (10 atoms, 147 k-points, 1,176-point k-mesh for the density of states): 57 s on 16 vCPUs (Intel Xeon).", "Together these used 50 vCPU-minutes."]}}